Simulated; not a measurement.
{"formula": "Rb2SeI2Cl4", "space_group": "I4/m", "property": "point defect", "of": {"defect": "F on Cl's site"}, "method": {"name": "r²SCAN+rVV10 supercell at one k-point, searched from several starting structures in PBEsol, corrected for its size, and set against HSE06's band edges", "program": "VASP 6.6.1, with our DFT code for the band edges and the permittivity, and pydefect 0.10.1 for the correction"}, "notes": ["Charges from +2 to −2 were calculated, in a supercell of 54 atoms whose images lie 12.6 Å apart. There, at one mean-value k-point, away from Γ, VASP relaxed 16 defect structures with PBEsol, and then, with r²SCAN+rVV10, the best at each charge that the defect held. A relaxation stops, often at its first step in the second functional, once it is predicted to gain under 4 meV more in the first or 8 meV in the second, and that gain is counted. One that runs out of steps may have up to 50 meV left. The size correction (after Kumagai and Oba) uses a static permittivity of 8.0 to 11.1 by axis.", "An electron that might trap itself beside it wasn't sought. Only the nearest neighbours are listed, so longer bonds may be left out.", "The remaining notes are on the crystal's structure and ground state.", "The gap of a halide in r²SCAN+rVV10 is typically 25 to 35% too narrow, by our tests.", "With spin–orbit coupling a gap in r²SCAN+rVV10 is usually too narrow, so it needn't be nearer the real one than the gap without."], "caution": "Some of these results are doubtful; see the notes after them.", "structure": {"cell": {"a": 7.555, "c": 10.117}, "sites": [["Rb", "4d", 0, 0.5, 0.25], ["Se", "2a", 0, 0, 0], ["I", "4e", 0, 0, 0.2762], ["Cl", "8h", 0.2048, 0.2466, 0]], "relaxed_in": "r²SCAN+rVV10", "starting_structure": "a calculated one, made by putting other elements into a structure from the Materials Project or the Crystallography Open Database and relaxing it with the learned potential PET-OMat"}, "values": {"stable_charges": null, "transition_levels": null, "formation_energy_with_fermi_level_at_valence_band_top_eV": null, "formation_energy_with_fermi_level_in_mid_gap_eV": null}, "ground_state": {"method": "r²SCAN+rVV10", "program": "our DFT code", "energy_above_hull_meV_per_atom": 37, "magnetic_order": "none"}, "notes_on_the_results": {"notes": ["The band edges are HSE06's, by our DFT code, 2.0 eV apart. Aligned by the mean electrostatic potential, HSE06's valence-band top lies 0.18 eV below r²SCAN+rVV10's, and its conduction-band bottom 0.20 eV above r²SCAN+rVV10's, whose gap is 1.62 eV with the supercell's settings. These values leave out spin–orbit coupling, which narrows the ground state's gap by 0.18 eV. Unless it is said below, a deep level stays put while those edges move, so its depth changes by that edge's shift.", "The defect's levels aren't settled, since at a charge of +2 and −2 the whole cell rearranged. Started from the same rearrangement, the perfect supercell gains nothing that matters in PBEsol, so the rearrangement is the defect's own, and reaches too far for this cell.", "The study goes on without counting those runs of the defect, so none of the numbers below is settled. That leaves no calculated state at a charge of +2 and −2, though one there may be stable. It may lie far lower, so any formation energy below may be far too high, and any charge beyond those that were calculated is a guess. As the Fermi level rises through the gap, the defect's charge goes from +1 to 0. (+1/0) lies 0.41 eV above the valence-band top and 1.59 eV below the conduction-band bottom: its hole traps itself on and around one I (one with 4 Rb and 1 Se neighbours). That comes from the closed shell's own orbital, counted from the band edge, which avoids the self-interaction that spreads such a carrier. This level moves with that edge, so HSE06's shift is no part of its depth. This study doesn't try the perfect crystal, which may trap a hole as deeply by itself.", "At a charge of 0, it has 1 Se at 1.92 Å, where Cl had 1 Se at 2.42 Å, and lies 0.8 Å off the site. At a charge of +1 the defect has the trapped hole. 56% of its orbital is on one I, with 32% in all on two Cl nearby. The I's bond to Se, of 2.79 Å, lengthens by 0.19 Å, and its 4 bonds to Rb, of 3.66 to 3.87 Å, lengthen by between 0.06 and 0.23 Å. Of the atoms that hold it, one Cl and one I close from 3.71 to 3.10 Å. Another bond of 2.80 Å, between one I and one Se, shortens by 0.15 Å.", "Formation energy, not settled: 0.22 eV with the Fermi level in mid-gap (−0.19 eV at the valence-band top and 0.22 eV at the conduction-band bottom), with chemical potentials, counted from the elements at 0 K, of −2.47 eV for F and −0.88 eV for Cl, in equilibrium with solid RbCl from the Materials Project, solid SeI₃ from OQMD, solid Rb₂SeCl₆ from the Materials Project and solid RbSeF₅ (structure by analogy). By these energies the crystal can't form from Cl₂ and I₂ at 1000 K and 1 bar (−1.20 eV for Cl and −1.06 eV for I), so, of the growths that its competing phases allow, the one that needs the least of those gases is taken, whether or not it is the best. Where the energy is below zero, the defect would form until it had moved the Fermi level. These energies put the crystal 37 meV per atom above its competing phases of other formulas, so it is taken as level with them, which narrows the chemical potentials' range or fixes them.", "At a charge of +1 the defect can capture an electron from the conduction-band bottom, which frees 1.59 eV. Its luminescence isn't settled, since its levels aren't, so these numbers are only for information. The atoms then move, by 12.5 amu^½ Å in mass-weighted distance, and give 0.98 eV to phonons, so the emission peaks at 0.61 eV. Of that relaxation, 0.19 eV is the correction for the cell's size, mostly for the ions' polarisation beyond it. The motion and its forces are only those within the cell. By the forces that set off that motion, the phonons' mean energy is 20 meV, and so the Huang–Rhys factor is 50. That makes the band 0.33 eV wide at half its height in the cold, and 0.54 eV at 300 K. The two states' parabolas cross 0.09 eV up, which is the classical barrier to capture without light. Any error in HSE06's gap passes into these energies.", "At a charge of +2 and −2 at least one starting structure didn't settle, or rearranged the whole cell, and is left out.", "These further numbers aren't settled. States at a charge of +2 and −2 aren't counted, since the whole cell rearranged. If they are counted, then by r²SCAN+rVV10's own states, at +2, 0 and −2, without the trapped one, (+2/0) lies 0.07 eV above the valence-band top, and (0/−2) lies 0.31 eV below the conduction-band bottom."], "on_the_method": {"known_error": "This sort of defect wasn't checked systematically, but donors' levels deeper than 0.1 eV were 0.4 eV from measured ones on average, and anion vacancies' 0.6 eV; formation energies were 0.5 eV off for Schottky and Frenkel pairs, nearly all in halides, and a like calculation of neutral oxygen vacancies was 0.8 eV off."}}, "run_times": {"this_property": ["Our DFT code, r²SCAN single point, 2 runs (9 atoms): 6 s (3×3×3 k-mesh) and 9 s (5×5×5 k-mesh) on 4 vCPUs (Intel Xeon).", "Our DFT code, r²SCAN single point with band energies, 3 runs (9 atoms): from 11 s (3×3×3 k-mesh, bands at 46 k-points) to 15 s (4×4×4 k-mesh, bands at 4 k-points) on 4 vCPUs (Intel Xeon), summing to 37 s.", "Our DFT code, HSE06 single point with band energies (9 atoms, 3×3×3 k-mesh, bands at 4 k-points): 43 s on 16 vCPUs (Intel Xeon).", "Our DFT code, r²SCAN DFPT Γ-point phonons, permittivity and Born charges with their ground state (9 atoms, 4×4×4 k-mesh, 6×6×6 k-mesh for the density and further k-points of its own for the field's response): 74 s on 16 vCPUs (Intel Xeon).", "pydefect, finite-size charge corrections, 21 runs: 1 to 4 s each on 4 vCPUs (AMD EPYC), summing to 51 s.", "Its runs, timed or not, include those on the perfect crystal, and any on an element, but not those behind its hull of competing phases."]}}